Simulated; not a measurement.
{"formula": "HfB2", "space_group": "P6/mmm", "property": "the elastic constants, and the bulk, shear and Young's moduli", "method": {"name": "small strains, starting from the crystal as relaxed in MS2", "program": "VASP 6.6.1", "run_in": "MS2", "as_run": ["VASP strained the relaxed crystal, in MS2."], "in_general": "The cell is strained slightly along each independent direction, its atoms are relaxed, and the elastic constants are read from the stresses, in the ground state's own method and magnetic order. The moduli are Hill's means for a dense polycrystal at 0 K. They say how a perfect crystal gives at first, and nothing of when it yields or breaks. Our DFT code, VASP or ABINIT gives the forces and stresses, and our own scripts fit the constants to them. Outside our DFT code they also relax the atoms, and they correct VASP's stress for its cutoff."}, "notes": ["VASP strained the relaxed crystal, in MS2."], "structure": {"cell": {"a": 3.111, "c": 3.49}, "sites": [["Hf", "1a", 0, 0, 0], ["B", "2d", "1/3", "2/3", 0.5]], "relaxed_in": "MS2", "starting_structure": "a measured one from the Crystallography Open Database"}, "values": {"bulk_modulus_in_GPa": 268, "shear_modulus_in_GPa": 258, "Young's_modulus_in_GPa": 587}, "notes_on_the_results": {"notes": ["Elastic constants in GPa (atoms relaxed under strains of about 2%, x along a and y in the plane of a and b): C₁₁ = 643, C₁₂ = 69.2, C₁₃ = 135, C₃₃ = 461, C₄₄ = 279.", "A polycrystal, by Hill's mean: bulk modulus 268 GPa, shear modulus 258 GPa, Young's modulus 587 GPa, Poisson's ratio 0.14."]}, "run_times": {"this_calculation": ["The learned potential PET-OMat, finite-difference Hessian to precondition DFT's relaxation, 4 runs (3 atoms): 1 to 10 s each on 4 vCPUs (AMD EPYC), summing to 22 s.", "VASP, MS2 relaxation in a fixed cell for the elastic constants, 4 runs (3 atoms, 12,096 k-points): from 57 s (1 step) to 10 min (2 steps) on 16 vCPUs (AMD EPYC), summing to 22 min.", "Together these used 5.8 vCPU-hours."]}}